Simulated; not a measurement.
{"formula": "Y3Ni4", "space_group": "Cmcm", "property": "orbital make-up of the electronic states", "method": {"name": "r²SCAN, with Löwdin's projections of the states", "program": "our DFT code", "known_error": "In our tests on 61 crystals, our DFT code and VASP agreed within 0.05 eV on a centre and 1 point on a share nine times in ten, but another choice of orbitals often changes a share by 10 to 60% of itself, and typically moves a centre by 0.1 eV, or by 0.3 for an early metal's d and 0.7 for a metal's p."}, "notes": ["Our DFT code projects the states on free atoms' orbitals, made orthogonal by Löwdin's method, and our own script averages over energy, so counts and shares are approximate.", "A shell's centre is the mean energy of the middle 80% of its filled states, over all its element's atoms, and its marks are the means around their 10% and 90% points. Its count includes its share of the bonds, so a formally empty shell has one too.", "Energies are from the Fermi level, and states are counted down to −12 eV, or −17 for Y 4d. A shell may have gaps between its marks, so its centre is a mean and needn't be a level. Weight in a distant band can pull a mark far out, and the centre too.", "Densities of states are of both spins, and are converged to about 5%, except beside narrow peaks and in dips. Those at the Fermi level are averaged over about 0.1 eV, so beside a steep edge they take in its tail.", "The rest of the states lies in shells that aren't named, such as most elements' outer s, or in no orbital, as between the atoms. Most metals' empty p shells aren't projected on, so their neighbours' counts and shares take in part of that weight.", "The d shell of Y is wide enough to take in part of the neighbours' states, so its weight in the filled states and at the Fermi level can be too high."], "caution": "The crystal's structure or ground state is in some doubt; see the notes after the results.", "values": {"filled_shells": {"Y 4d": {"electrons_per_atom": 2.2, "centre_eV": -2.19, "lower_mark_eV": -3.9, "upper_mark_eV": -0.4}, "Ni 3d": {"electrons_per_atom": 8.9, "centre_eV": -1.92, "lower_mark_eV": -3.0, "upper_mark_eV": -0.8}}, "states_at_the_fermi_level_per_eV_per_atom": 0.7, "mean_states_per_eV_per_atom_in_ranges_from_the_fermi_level": {"−1.5 to 0 eV": 1.37, "−0.3 to 0 eV": 0.64, "0 to 0.3 eV": 0.72, "0 to 1.5 eV": 0.88}, "shares_at_the_fermi_level_percent": {"Ni 3d": 42, "Y 4d": 41, "the rest": 18}, "states_at_the_fermi_level_per_eV_per_atom_of_its_element": {"Y 4d": 0.66, "Ni 3d": 0.51}}, "structure": {"cell": {"a": 4.042, "b": 9.716, "c": 12.934}, "sites": [["Y", "4c", 0, 0.0022, 0.25], ["Y", "8f", 0, 0.2848, 0.1023], ["Ni", "4a", 0, 0, 0], ["Ni", "4c", 0, 0.7048, 0.25], ["Ni", "8f", 0, 0.429, 0.5847]], "relaxed_in": "r²SCAN", "starting_structure": "a calculated one from the Alexandria database"}, "ground_state": {"method": "r²SCAN", "program": "our DFT code", "energy_above_hull_meV_per_atom": 24, "magnetic_order": "none"}, "notes_on_the_results": {"notes": ["Within 1.5 eV of the Fermi level the density of states, per eV and atom and averaged over about 0.1 eV, is highest (2.17) at −1.45 eV. Within 1.5 eV of the Fermi level it is lowest (0.62) at −0.20 eV.", "The remaining notes are on the crystal's structure and ground state.", "Another structure of this formula, one built by analogy with a form of Y₃Co₄, in space group Immm, lies 15 meV per atom below the crystal."]}, "run_times": {"this_property": ["Our DFT code, r²SCAN single point with density of states (14 atoms, 300 k-points, 1,620-point k-mesh for the density of states, spin-polarised): 3.1 min on 16 vCPUs (AMD EPYC)."]}}